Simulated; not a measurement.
{"formula": "La2RuPd3Ge4", "space_group": "P-4m2", "property": "surface energy and work function", "of": {"face": "(0 0 1)", "terminations": ["half a plane of La, with Ge at 1.34 Å beneath it as cut", "half a plane of La, with Pd at 1.19 Å beneath it as cut"]}, "method": {"name": "r²SCAN on a slab", "program": "dft", "known_error": "In our r²SCAN tests, work functions were 0.2 eV too low on average and up to 0.7 (37 faces of 16 crystals), and five elements' mean surface energies within 21% of measurement; compounds' are untested."}, "notes": ["The surface stress is rough: in our test on one face of a metal, it went from 0.8 to 1.9 N/m with the mesh and the thickness.", "The cut leaves half of one plane on each side, and a face that ends in a whole plane can have very different values.", "The cut breaks 21.7 La–Ge (3.32 to 3.33 Å), 16.3 La–Pd (3.26 to 3.41 Å), 5.4 La–Ru (3.41 Å) and 5.4 Pd–Ge (2.53 Å) bonds per nm², for the two new faces together.", "The slab's two sides differ, so its energy and stress are their means, and any pair of numbers is in the order of the terminations.", "The slab is bare and stoichiometric. A learned potential (PET-OMat) chose its cut and starting positions, from which r²SCAN relaxed it, with its middle held. A reconstruction may have been missed, and no other thickness was tried."], "structure": {"cell": {"a": 4.295, "c": 10.386}, "sites": [["La", "2g", 0, 0.5, 0.2552], ["Ru", "1a", 0, 0, 0], ["Pd", "1b", 0.5, 0.5, 0], ["Pd", "2g", 0, 0.5, 0.6303], ["Ge", "1c", 0.5, 0.5, 0.5], ["Ge", "1d", 0, 0, 0.5], ["Ge", "2g", 0, 0.5, 0.8742]], "relaxed_in": "r²SCAN", "starting_structure": "a calculated one from the Alexandria database", "slab": {"atoms": 40, "thickness_A": 20.8, "surface_cell": {"a": 6.07, "b": 6.07, "gamma": 90.0}}}, "values": {"mean_surface_energy_J_per_m2": 1.43, "work_function_eV": [2.22, 2.04], "mean_tensile_surface_stress_averaged_over_directions_N_per_m": 0.3, "outer_atoms_move_out_from_slab_middle_A": [{"La": -0.52}, {"La": -0.38}]}, "ground_state": {"method": "r²SCAN", "program": "dft", "energy_above_hull_meV_per_atom": 19, "magnetic_order": "none"}, "notes_on_the_results": {"notes": ["Another cut of this face gives 1.46 J/m², as the mean of its two sides."]}, "run_times": {"this_property": ["The learned potential PET-OMat, first guess at the structure, which DFT may not use (10 atoms): 17 s on 4 vCPUs (Intel Xeon).", "The learned potential PET-OMat, screening and relaxations of candidate slabs, 3 runs (at most 112 atoms): from 24 s (1 face) to 3.0 min (13 faces) on 16 vCPUs (Intel Xeon), summing to 4.4 min.", "r²SCAN relaxation in a fixed cell, 4 runs (cell with vacuum): from 61 s (20 atoms, 81 k-points, 5 steps) to 2.8 min (40 atoms, 18 k-points, 6 steps) on 16 vCPUs (Intel Xeon), summing to 7.9 min.", "r²SCAN single point, 8 runs: from 20 s (10 atoms, 1,183 k-points) to 2.5 min (40 atoms, 45 k-points, cell with vacuum) on 16 vCPUs, summing to 9.5 min.", "Together these used 5.8 vCPU-hours.", "These runs were for 4 cuts of its faces together."]}}